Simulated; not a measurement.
{"material": "amorphous Ge₁₄Te₄₆Se₄₀", "family": "selector and phase-change alloys", "design": {"base": "Te", "second": "Ge", "second_percent": 14, "third": "Se", "third_percent": 40, "fourth": null, "fourth_percent": 0}, "nominal_atomic_percent": {"Ge": 14.0, "Se": 40.0, "Te": 46.0}, "method": "One cell of this glass, which learned potentials quenched from the melt and DFT then relaxed. One cell's values scatter about the glass's. The melts were cooled under a load, which was chosen to bring six trial glasses near their measured densities. So fast a quench leaves more disorder than a real glass has, and the composition may really crystallise or unmix. VASP then calculated the cells in r²SCAN+rVV10 at one k-point, without spin. A cell counts as relaxed if no force is over 0.15 eV/Å. A learned potential proposes how the ions follow a strain or a field, and directions in which it slides are pinned. That can leave one cell's modulus a fifth too high. The moduli are Voigt's averages, an upper bound. Neighbours are counted within 0.4 Å of the sum of their covalent radii but not across four-membered rings, and their means are over the atoms. The mean bond length averages each kind of bond's median. The formation energy is from the elements' crystals and molecules, whose runs had their own cutoff and k-meshes, with no correction. The electrons' responses are plain r²SCAN's. The spectrum is of independent electrons on a finer mesh, with the empty bands raised by HSE06's shift. Tauc's line is fitted where α is 100,000 to 400,000 per cm. The index is at 1550 nm, from that spectrum alone. The index leaves out the defects' absorption, below the Tauc gap or under 0.25 eV in r²SCAN. A nearly gapless cell's index can be a fifth from the others'.", "check_against_measurements": {"summary": "Against measurements on chalcogenide films and glasses, this method's mean error, and its root-mean-square error in a change, were: density 3% low and 4% (32 cases, and 1 with no value); Young's modulus 14% low and 20% (32 cases); index 7% high and 11% (18 cases); dielectric constant κ 4% high and 24% (8 cases, and 2 with no value); Tauc gap 22% low and 29% (27 cases). Over amorphous materials of all sorts, they were 1% high and 2% for 50 bond lengths, and 1% high and 13% for 53 coordination numbers. Between like materials the Tauc gap did no better than predicting no change. There were too few cases to judge dielectric constant κ. No formation energy or thermal conductivity was compared.", "properties": {"density": {"bar": "met", "least_change_taken_as_resolved": "10%"}, "Young's modulus": {"bar": "missed, with an error in a change of 20%, against a bar of 13% and 44% for predicting no change", "least_change_taken_as_resolved": "22%"}, "refractive index": {"bar": "missed, with an error in a change of 11%, against a bar of 3.5% and 22% for predicting no change", "least_change_taken_as_resolved": "13%"}, "mean bond length": {"bar": "missed, with an error in a change of 2.7% among films, against a bar of 2% and 22% for predicting no change", "least_change_taken_as_resolved": "4%"}, "mean coordination number": {"bar": "missed, with an error in a change of 13% (15% among films), against a bar of 10% and 69% for predicting no change", "least_change_taken_as_resolved": "17%"}}, "failed": {"Tauc gap, between like materials": "an error in a change of 29%, against a bar of 9% and 24% for predicting no change"}}, "atoms_in_the_cell": {"Ge": 14, "Se": 40, "Te": 46}, "density_g_per_cm3": 5.024, "youngs_modulus_gpa": 17.402, "mean_coordination": 2.34, "mean_bond_length_angstrom": 2.569, "formation_energy_ev_per_atom": -0.002, "bulk_modulus_gpa": 14.411, "shear_modulus_gpa": 6.699, "failures": [], "structure_from_the_learned_potential": {"cubic_cell_side_angstrom": 14.877, "positions_angstrom": {"Ge": [[12.324, 2.011, 9.566], [5.222, 14.079, 5.0], [5.05, 8.169, 8.332], [2.856, 7.039, 5.305], [7.081, 14.132, 1.862], [7.605, 0.679, 7.287], [4.673, 6.25, 10.68], [6.861, 10.305, 11.71], [13.562, 14.468, 11.969], [1.574, 9.329, 14.825], [13.272, 2.366, 3.696], [1.766, 3.239, 3.692], [0.402, 6.46, 7.363], [2.274, 6.299, 1.598]], "Se": [[4.177, 11.919, 8.867], [11.801, 4.207, 3.845], [1.821, 1.803, 1.843], [6.57, 11.866, 1.481], [12.4, 9.905, 11.346], [2.041, 7.653, 13.189], [3.331, 8.121, 9.982], [10.296, 2.632, 8.506], [14.202, 13.127, 10.036], [11.553, 0.686, 11.374], [7.787, 0.551, 14.82], [7.103, 2.729, 6.378], [13.61, 0.736, 8.013], [9.935, 0.369, 7.743], [14.084, 9.649, 0.228], [4.737, 11.76, 4.938], [1.0, 5.977, 14.467], [4.687, 8.569, 6.073], [12.14, 0.414, 4.478], [13.377, 5.156, 6.882], [14.218, 12.32, 2.676], [5.5, 9.099, 13.162], [0.863, 5.406, 3.274], [7.46, 13.7, 5.761], [7.743, 7.079, 1.043], [5.226, 0.32, 2.857], [2.604, 8.612, 1.988], [3.906, 3.161, 4.708], [0.645, 8.426, 6.018], [9.122, 9.58, 11.659], [4.389, 5.17, 1.468], [6.396, 0.334, 9.296], [0.174, 2.592, 5.304], [6.028, 6.052, 8.713], [0.293, 1.135, 12.833], [2.452, 5.376, 7.147], [2.389, 11.364, 14.127], [9.113, 14.387, 3.126], [11.115, 2.221, 0.754], [12.963, 13.004, 13.718]], "Te": [[3.596, 14.442, 14.391], [2.68, 14.105, 11.826], [12.611, 9.825, 5.069], [13.807, 3.359, 12.886], [7.787, 3.205, 3.011], [1.882, 12.373, 2.213], [10.249, 14.794, 0.77], [3.713, 0.676, 6.53], [9.488, 10.952, 7.662], [11.092, 11.812, 3.807], [8.297, 13.887, 10.459], [5.003, 5.396, 3.956], [8.863, 4.606, 0.994], [9.175, 8.559, 9.038], [12.171, 11.188, 7.486], [14.795, 10.941, 11.239], [7.067, 7.923, 3.317], [1.033, 1.484, 8.925], [10.267, 5.229, 10.518], [3.186, 3.615, 13.51], [11.005, 11.784, 12.491], [9.639, 8.285, 4.451], [9.321, 3.458, 12.456], [14.13, 1.913, 1.253], [13.599, 8.143, 2.199], [12.2, 6.366, 12.132], [10.503, 10.069, 1.693], [6.28, 10.454, 9.019], [2.952, 4.251, 10.858], [2.227, 11.594, 4.882], [8.715, 11.475, 0.069], [6.771, 12.81, 12.466], [9.275, 6.631, 6.677], [11.872, 7.021, 8.025], [6.258, 6.549, 12.711], [5.218, 1.68, 13.405], [14.563, 7.599, 9.657], [1.97, 13.865, 7.927], [14.042, 3.926, 10.179], [6.782, 3.744, 11.567], [14.248, 13.891, 4.731], [0.615, 9.9, 8.397], [10.519, 7.463, 14.08], [11.769, 6.149, 1.28], [3.195, 11.411, 11.378], [9.673, 3.21, 5.074]]}}, "structure_relaxed_by_dft": {"cubic_cell_side_angstrom": 14.918, "positions_angstrom": {"Ge": [[12.349, 2.214, 9.78], [5.14, 14.05, 5.18], [5.105, 8.226, 8.244], [2.803, 6.698, 5.467], [7.119, 14.15, 2.076], [7.653, 0.821, 7.39], [4.795, 6.317, 10.632], [6.803, 10.344, 11.57], [13.577, 14.537, 12.005], [1.658, 9.251, 14.844], [13.315, 2.114, 3.81], [1.693, 3.176, 3.468], [0.372, 6.313, 7.59], [2.122, 5.988, 1.061]], "Se": [[4.191, 11.973, 8.889], [11.909, 4.03, 3.961], [1.749, 1.566, 1.784], [6.775, 11.838, 1.626], [12.403, 10.031, 11.087], [2.283, 7.845, 13.019], [3.439, 8.177, 9.909], [10.265, 2.88, 8.802], [14.157, 13.283, 9.975], [11.569, 0.761, 11.495], [7.84, 0.535, 0.182], [7.064, 2.862, 6.467], [13.587, 1.085, 8.08], [10.025, 0.672, 7.693], [14.175, 9.45, 0.022], [4.598, 11.734, 5.365], [0.97, 6.051, 13.837], [4.532, 8.452, 6.01], [12.381, 0.048, 4.579], [13.394, 4.983, 7.11], [14.441, 12.315, 2.325], [5.468, 9.204, 13.052], [0.693, 5.226, 2.811], [7.412, 13.794, 5.971], [7.537, 7.289, 1.316], [5.126, 0.125, 2.985], [2.569, 8.203, 1.848], [3.859, 3.433, 4.468], [0.654, 8.136, 6.013], [9.061, 9.447, 11.54], [4.175, 4.782, 0.788], [6.512, 0.629, 9.463], [0.246, 2.584, 5.252], [6.276, 6.236, 8.716], [0.266, 1.104, 12.978], [2.414, 5.185, 7.466], [2.493, 11.431, 14.606], [9.103, 14.476, 3.38], [11.143, 2.204, 0.935], [13.017, 12.946, 13.685]], "Te": [[3.622, 14.482, 14.331], [2.547, 14.23, 11.815], [12.773, 9.931, 5.085], [13.794, 3.294, 13.278], [7.618, 3.581, 3.355], [2.043, 11.831, 2.275], [10.289, 14.827, 1.014], [3.646, 0.809, 6.484], [9.789, 11.428, 7.844], [10.804, 11.574, 3.973], [8.331, 14.164, 10.649], [4.69, 5.528, 3.24], [8.534, 4.832, 1.121], [9.295, 8.96, 9.019], [12.462, 11.41, 7.456], [14.821, 11.052, 11.04], [7.149, 7.952, 3.712], [1.026, 1.568, 9.029], [10.256, 5.325, 10.77], [3.226, 3.454, 13.203], [11.085, 11.835, 12.431], [9.672, 8.541, 4.705], [9.354, 3.558, 12.743], [14.028, 1.651, 1.319], [13.585, 8.275, 2.181], [12.243, 6.374, 12.391], [10.9, 10.308, 1.478], [6.393, 10.541, 8.85], [3.215, 4.198, 10.541], [2.03, 11.684, 5.486], [8.787, 11.542, 0.048], [6.705, 12.814, 12.379], [9.598, 6.173, 6.305], [11.867, 6.922, 7.986], [6.287, 6.52, 12.721], [5.331, 1.591, 13.395], [14.554, 7.72, 9.691], [1.726, 14.078, 7.643], [14.04, 4.053, 10.594], [6.865, 3.796, 11.654], [14.68, 13.755, 4.488], [0.772, 9.835, 8.16], [10.539, 7.608, 14.266], [11.73, 6.258, 1.429], [3.13, 11.589, 11.177], [9.697, 3.258, 5.219]]}}, "run_times": ["melt and quench on a learned NEP in LAMMPS, and an anneal on PET-MAD-S 1.6, 6 runs (100 atoms): 646 to 1,475 s each on 4 vCPUs (AMD EPYC, Intel Xeon).", "r²SCAN+rVV10 relaxation in VASP, 6 runs (100 atoms): 677 to 3,347 s each on 16 vCPUs (AMD EPYC, Intel Xeon).", "r²SCAN response to a field in VASP, with no result, 3 runs: 173 to 7,558 s each on 16 vCPUs (AMD EPYC, Intel Xeon).", "r²SCAN+rVV10 elastic constants in VASP, 5 runs (100 atoms): 1,182 to 1,570 s each on 16 vCPUs (AMD EPYC, Intel Xeon).", "HSE06 levels in VASP, 4 runs (100 atoms): 212 to 310 s each on 16 vCPUs (AMD EPYC, Intel Xeon).", "r²SCAN optical spectrum in VASP, 4 runs (100 atoms): 616 to 1,163 s each on 16 vCPUs (AMD EPYC, Intel Xeon).", "r²SCAN response to a field in VASP (100 atoms): 5,000 s on 16 vCPUs (AMD EPYC).", "r²SCAN+rVV10 force constants in VASP (100 atoms): 926 s on 16 vCPUs (AMD EPYC).", "r²SCAN+rVV10 elastic constants in VASP, with no result: 388 s on 16 vCPUs (Intel Xeon)."]}